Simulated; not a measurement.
{"formula": "RuTeSe", "space_group": "P2_13", "property": "lattice thermal conductivity", "of": {"temperature_K": 600}, "method": {"name": "the phonons' Boltzmann equation with three-phonon, four-phonon and isotope scattering, and wave-like tunnelling between branches, on forces from r²SCAN", "program": "The DFT code, phono3py 4.13 and FourPhonon 1.3, with our own scripts for the force constants", "known_error": "In our test of r²SCAN near 300 K on 44 crystals that are bonded in three dimensions, it lay typically 13% above single crystals' measured values and 50% above polycrystals', and one in ten was off by a factor of 2."}, "notes": ["Te and Se are ordered here on sites with like surroundings, over which a real sample may mix them at random. The conductivity is the ordered model's. Scattering by disorder is left out, so the disordered alloy's may be several times lower, above all where it mixes unlike masses.", "The conductivity is a mean over directions, for the perfect lattice as it is at 0 K, whether or not that survives to this temperature.", "The force constants were fitted to the forces in 90 randomly displaced supercells, with Born charges found by perturbation theory with r²SCAN.", "The strongest bonds set the cubic forces' share, which says little of a loosely held atom.", "The carriers' medians are weighted by the heat that each mode carries, and that of the free path needn't be the product of the other two. These medians follow whichever modes still carry the heat, so more scattering can raise them.", "Branches are counted from the lowest at each wavevector.", "The phonons' mesh has 729 wavevectors, and a listed mode's share of the heat is that of all its equivalent wavevectors together. The modes nearest Γ also stand for the longer waves that the mesh misses, so their shares, and those of the lowest frequencies, depend on the mesh.", "Tunnelling between branches is in the conductivity, and is left out of the shares of the heat and of the medians.", "Wavevectors q are in the reciprocal axes of the conventional cell.", "The values leave out spin–orbit coupling."], "caution": "The crystal's structure or ground state is in some doubt; see the notes after the results.", "values": {"conductivity_W_per_m_K": 7.5, "isotopically_pure_conductivity_W_per_m_K": 7.9, "conductivity_in_100_nm_grains_W_per_m_K": 5.3, "frequency_below_which_heat_is_carried_in_100_nm_grains_cm-1": {"50%": 87, "90%": 176}, "percent_of_heat_by_the_lowest_three_branches_in_100_nm_grains": 61, "lattice_thermal_diffusivity_mm2_per_s": 3.7, "isochoric_heat_capacity_MJ_per_m3_K": 2.04, "heat_carriers": {"median_free_path_nm": 31, "median_speed_km_per_s": 2.8, "median_lifetime_ps": 11, "percent_of_heat_capacity_that_carries_half_the_heat": 2.5}, "frequency_below_which_heat_is_carried_cm-1": {"50%": 75, "90%": 165}, "percent_of_heat_by_frequency_cm-1": {"0 to 20": 5, "20 to 40": 13, "40 to 60": 17, "60 to 80": 19, "80 to 100": 16, "100 to 120": 7, "120 to 140": 7, "140 to 160": 5, "160 to 180": 4, "180 to 200": 3, "over 200": 4}, "percent_of_heat_by_branch": {"1": 27, "2": 23, "3": 20, "4": 5, "5": 4, "6": 1, "7 to 36": 19}, "modes_that_carry_the_most_heat": [{"branch": 3, "at": "q = (1/9, 1/9, 0)", "equivalent_wavevectors": 12, "frequency_cm-1": 45, "speed_km_per_s": 5.2, "lifetime_ps": 24, "percent_of_heat": 3.9}, {"branch": 3, "at": "q = (1/9, 0, 0)", "equivalent_wavevectors": 6, "frequency_cm-1": 34, "speed_km_per_s": 5.7, "lifetime_ps": 28, "percent_of_heat": 3.2}, {"branch": 1, "at": "q = (1/9, 1/9, 0)", "equivalent_wavevectors": 12, "frequency_cm-1": 25, "speed_km_per_s": 3.0, "lifetime_ps": 47, "percent_of_heat": 2.6}, {"branch": 1, "at": "q = (1/9, 0, 0)", "equivalent_wavevectors": 6, "frequency_cm-1": 17, "speed_km_per_s": 2.9, "lifetime_ps": 82, "percent_of_heat": 2.5}, {"branch": 2, "at": "q = (1/9, 0, 0)", "equivalent_wavevectors": 6, "frequency_cm-1": 18, "speed_km_per_s": 3.0, "lifetime_ps": 76, "percent_of_heat": 2.4}, {"branch": 3, "at": "q = (2/9, 1/9, 1/9)", "equivalent_wavevectors": 24, "frequency_cm-1": 76, "speed_km_per_s": 4.7, "lifetime_ps": 11, "percent_of_heat": 2.2}, {"branch": 2, "at": "q = (1/9, 1/9, 0)", "equivalent_wavevectors": 12, "frequency_cm-1": 31, "speed_km_per_s": 3.6, "lifetime_ps": 24, "percent_of_heat": 2.0}, {"branch": 2, "at": "q = (2/9, 1/9, 1/9)", "equivalent_wavevectors": 24, "frequency_cm-1": 49, "speed_km_per_s": 3.3, "lifetime_ps": 17, "percent_of_heat": 1.8}], "heat_capacity_weighted_anharmonic_linewidth_percent_of_frequency": 0.52, "cubic_forces_at_classical_thermal_displacements_percent_of_harmonic": 16, "four_phonon_percent_of_heat_carrying_phonons_scattering": 7, "tunnelling_percent_of_conductivity": 3}, "structure": {"cell": {"a": 6.215}, "sites": [["Ru", "4a", 0.0057, 0.0057, 0.0057], ["Te", "4a", 0.376, 0.376, 0.376], ["Se", "4a", 0.6217, 0.6217, 0.6217]], "relaxed_in": "r²SCAN", "starting_structure": "a calculated one from the Materials Project"}, "ground_state": {"method": "r²SCAN", "program": "dft", "energy_above_hull_meV_per_atom": 16, "magnetic_order": "none"}, "notes_on_the_results": {"notes": ["The conductivity would be 11% higher without four-phonon scattering, and 2% lower in the relaxation-time approximation.", "Our own correction for the longest sound waves, which phono3py's mesh samples poorly, gives 8% of the conductivity.", "The grains' walls are taken to scatter every phonon. The conductivity in grains includes 0.20 W/(m K) of tunnelling, which was calculated again with the walls' scattering added to the modes' widths.", "By the fitted force constants, the lowest optical mode at Γ is 116 cm⁻¹, with 62% of its kinetic energy on Te, 20% on Ru and 18% on Se; and the lowest mode of the waves that double the cell, at X, is 75 cm⁻¹, moving the atoms mostly across the wavevector, with 46% of its kinetic energy on Te, 30% on Ru and 24% on Se. A mode can be low because its atoms are heavy, so these shares needn't show which atom is held most loosely.", "A separate calculation of its harmonic spectrum, by frozen waves, found no imaginary mode at its own wavevectors.", "The remaining notes are on the crystal's structure and ground state.", "Without spin–orbit coupling, a narrow gap in r²SCAN of a compound of Sb, Te, Hg or Tl can be too wide as well as too narrow."]}, "run_times": {"this_property": ["Drawing of randomly displaced supercells: 2 s on 4 vCPUs (AMD EPYC).", "r²SCAN single point, 82 runs: from 10 s (48 atoms, 6 k-points) to 45 s (60 atoms, 18 k-points) on 16 vCPUs (AMD EPYC), summing to 26 min.", "r²SCAN single point, 12 runs (36 atoms): from 22 s (2×2×2 k-mesh) to 35 s (9 k-points) on 4 vCPUs (AMD EPYC), summing to 5.5 min.", "r²SCAN DFPT permittivity and Born charges with their ground state (12 atoms, 5×5×5 k-mesh, further k-points of its own for the field's response): 27 s on 16 vCPUs (AMD EPYC).", "phono3py and FourPhonon, phonon Boltzmann transport with three-phonon scattering and randomly sampled four-phonon processes, after a fit of force constants to given forces (12 atoms, 729 three-phonon q-points): 1.8 min on 16 vCPUs (AMD EPYC).", "Together these used 7.9 vCPU-hours."]}}